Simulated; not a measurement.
{"film": "amorphous InGaZnO₄", "defect": "one added H", "series": "Added H atoms in amorphous InGaZnO₄, from site to site", "method": "Plane-wave PAW DFT in our DFT code, at the one k-point (¼, ¼, ¼) and at the film's own fixed lattice. r²SCAN found the structures, with the middle of a smooth cutoff at 330 eV in the searches and then at 540 eV. HSE06, DD-PBE0 and HISS are single points at those structures, at 510 eV. DD-PBE0 has 1/ε∞ = 0.276 of exact exchange, by the film's calculated ε∞, and HISS is a double range-separated hybrid. An even number of electrons was relaxed without spin, and then tested for a lower magnetic state in r²SCAN, but in the hybrids only at saddles with a narrow gap. \"HSE06, relaxed\" is no single point, but has each structure converged again in HSE06. At each charge DFT relaxed starting structures about the site, and for a full shell that stayed there a learned potential proposed more. The lowest form at the site was taken, which needn't be the lowest in the cell. Where hops were searched, it then settled, step by step, into any lower minimum that it reaches with its electrons kept, either over less than 0.2 eV or, if that minimum is no hop away, by a way no higher than its lowest hop. Values are for the settled form unless they say otherwise. H was searched throughout one sphere, of radius 3.5 Å about an O, so its forms lie at different places. At +1 it's a hydroxyl. At −1 it was searched as H⁻ on metal, and separately as a hydroxyl beside two electrons that metals trap within 4.2 Å of the H, and a level takes the lower of those in each method unless it says otherwise. That second search mostly began by drawing two metals together as the O between them made way. It had no learned potential, hops or settling, so how fast its form arises is unknown, and charge 0 wasn't started from it. A hop moves an O or H by over 1.5 Å to another site, or changes what an H is bonded to. It keeps any trapped electrons at every minimum and saddle on its way, and in r²SCAN has a barrier back of at least 0.15 eV. Its barrier is r²SCAN's highest saddle over the start, with no zero-point energy or correction for images. Where it has several, those within 0.1 eV of that one were tested too, and some lower ones, as where its prefactor is large. Its rate adds the waiting time over any of them that lengthens the wait by a quarter or more in some method. An untested one may still be the slowest. A rate is along that one way, and counts no time in any minimum but the start. A hop's end may fall further. A single hop may be undone, so these aren't the activation energies of diffusion. Climbing-image nudged elastic bands (NEBs) ran towards the likeliest neighbouring minima. A saddle was sought at each hump, and any that converged was relaxed down both sides, until saddles, or NEBs with no hump, joined the two ends, or a few rounds had run. The lowest hops found are given, with each sort of end in turn. Rates are from harmonic transition-state theory with quantum modes and no thermal expansion, times Skodje and Truhlar's tunnelling factor for a parabolic barrier. A prefactor is one saddle's rate divided by exp(−barrier/kT), so it includes the zero-point energy, which the barrier leaves out. Every method's rate has r²SCAN's prefactor, in which any other mode within 15 cm⁻¹ of zero counts as 15. The modes are the whole cell's, at the lower cutoff. Structures and charges are r²SCAN's. In, Ga and Zn count as bonded to O within 2.65, 2.35 and 2.5 Å, and to H within 2.45, 2.2 and 2.25. A bond to O is broken or made if it passes that by 0.15 Å on both sides. Coordinates are in Å from the O, the vacant site, the H or the middle of two H.", "film's_making": "The film is modelled by 8 cubic, periodic and stoichiometric cells of 168 atoms, with no surface and no hydrogen of their own. A learned potential cooled each from a melt, at 10 K/ps from 1,900 to 700 K, at no pressure. r²SCAN relaxed the cells to zero pressure, though a cube keeps a shear stress of about 1 GPa, and aged them: it put a vacancy (neutral, and +2) or a proton at each O, or a hydride beside each metal atom, relaxed, undid that and relaxed again, and kept any form that was over 0.04 eV lower with no O–O or metal–metal bond. A wider search can still find lower ones. A sputtered or ALD film isn't made so, and its structure may differ.", "known_errors": "At 34 sites r²SCAN's search was repeated with twice the effort and another seed. Of their 50 lowest barriers, 37 stayed within 0.05 eV. The rest moved by a median of 24%, and three several-fold, mostly as the defect began in another form. At the full cutoff and with opposite finite differences, 12 hops' r²SCAN prefactors moved by 0.08 of a decade (root mean square; 20%), but the harmonic approximation itself wasn't tested. Converged again in cells eight times as large, in r²SCAN at the lower cutoff, 61 barriers moved by 0.10 eV (root mean square; 12% of their mean), and most where the defect rearranges the film widely. Nine more had saddles whose filled level lay over r²SCAN's conduction edge or within 0.3 eV of it, and at least four of those ionised. Even with their electrons kept at the defect, the nine fell by 25% on average (17% in HSE06 at those structures), and two by over 75%. At the same structures, 31 r²SCAN barriers differed in VASP by 0.05 eV (root mean square; 6%). Against the RPA at the same structures, 36 barriers of defects with H were on average 12% lower in r²SCAN, and 7 to 8% in HSE06 and DD-PBE0, while HISS's scattered by 12%. For 24 of bare vacancies, the root mean square difference was 5% in HSE06 and DD-PBE0, 10% in r²SCAN and 14% in HISS. ", "lab_check": "We found no measurement of single hops in a film, or of H⁻'s, so only H⁺'s long-range diffusion was tested. For H⁺ in crystalline In₂O₃, HSE06's diffusivity at 450 °C was 6 times the measured one, within our bar of 30 times, but its activation energy was 44% (0.21 eV) too high, which misses our bar of 25%. In amorphous InGaZnO₄, HSE06's diffusivity (a geometric mean of eight cells) was off from four measured ones by a factor of 12 (from the logarithms' root mean square), within the bar of 30, being about 12 times too low at 100 °C and 19 times too high at 400. Its activation energy was 54% (0.44 eV) over the slope through those four, which misses the bar of 25%, and the other methods' were 46 to 68% over. The search was widened after the first comparison, in which HSE06 had a factor of 14 and 61%. The four are from one study, by way of a later paper's figure, of films rich in H whose ratio we took to be 1:1:1, and don't lie on one line: deuterium's slope up to 200 °C is 0.89 eV, and H's from 300 °C is 1.29. In crystalline ZnO, where we set no bar as measured slopes disagree, HSE06's diffusivity at 300 °C was about 85 times two measured ones, which traps may lower. Models of films' anneals and transistors' drift that were built on like calculations have missed their tests against measurements.", "cell": {"atoms": "In24 Ga24 Zn24 O96", "side_Å": 12.85, "film's_density_g/cm³": 5.84}, "site": "cell 7, site 126, an O that was chosen at random, apart from its cell's others", "charges": [{"charge": "+1", "start": {"hydrogen_is": "a hydroxyl", "hydrogen": [{"nearest_O_Å": 0.986, "next_O_Å": 1.79, "between_those_O_Å": 2.72, "nearest_O's_metals": "Zn at 1.94 Å (4 O), In at 2.14 Å (6 O), Zn at 2.14 Å (5 O)", "Bader_charge_e": 0.61}]}, "search": "19 relaxations at neighbouring places, 31 NEBs and 28 saddles", "hops": [{"hop": "the proton moves to another O", "saddles_on_the_way": 2, "H_moves_Å": [1.49], "film's_change": {"furthest_move": "O by 0.98 Å", "move_over_0.5_Å": "8 O and 1 In", "bonds_broken": "3 In–O", "bonds_made": "3 In–O, 1 Ga–O and 1 Zn–O"}, "saddle": {"its_unstable_mode_moves_most": "H", "hydrogen": [{"nearest_O_Å": 1.193, "next_O_Å": 1.29, "between_those_O_Å": 2.48, "nearest_O's_metals": "Ga at 1.85 Å (4 O), In at 2.20 Å (6 O), In at 2.53 Å (6 O)", "Bader_charge_e": 0.61}], "atoms_within_3.5_Å_of_the_moving_H_xyz": "H 0.00 0.00 0.00; O 0.88 0.78 0.16; O -1.00 -0.75 -0.31; Zn -0.61 -0.33 -2.15; Ga 1.93 1.15 -1.31; In -0.24 2.49 0.99; O -1.54 1.01 2.00; In 1.24 -2.28 1.01; O 1.25 -0.06 -2.51; O -0.15 -1.51 2.38; In -2.77 -0.04 0.63; O 2.83 -1.31 0.18; O -0.49 2.91 -1.17; O 1.02 1.60 2.62; Zn -1.32 -2.79 -1.00; Ga -0.20 0.22 3.24; O 0.62 -3.24 -0.71; In 3.12 0.45 1.29", "imaginary_wavenumber_cm⁻¹": 939}, "end": {"hydrogen_is": "a hydroxyl", "hydrogen": [{"nearest_O_Å": 0.984, "next_O_Å": 1.82, "between_those_O_Å": 2.65, "nearest_O's_metals": "Ga at 1.89 Å (6 O), In at 2.10 Å (6 O), Zn at 2.44 Å (5 O)", "Bader_charge_e": 0.61}]}, "end_over_the_start_eV": {"r²SCAN": 0.42, "HSE06": 0.54, "DD-PBE0": 0.58, "HISS": 0.79, "HSE06, relaxed": 0.54}, "barrier_eV": {"r²SCAN": 0.58, "HSE06": 0.64, "DD-PBE0": 0.66, "HISS": 0.72, "HSE06, relaxed": 0.63}, "barrier's_range_across_methods": {"eV": 0.14, "percent_of_their_mean": 22}, "zero-point_change_eV": -0.14, "other_saddles_that_slow_it": [{"over_r²SCAN's_highest_eV": {"r²SCAN": -0.07, "HSE06": -0.07, "DD-PBE0": -0.07, "HISS": -0.03}, "imaginary_wavenumber_cm⁻¹": 32, "zero-point_change_eV": -0.06, "prefactor_THz": {"100 °C": 45.0, "250 °C": 33.0, "400 °C": 29.0}}], "rates": {"100 °C": {"prefactor_THz": 810.0, "log10_of_the_rate_per_second": {"r²SCAN": 6.7, "HSE06": 5.8, "DD-PBE0": 5.6, "HISS": 4.3, "HSE06, relaxed": 5.9}, "range_in_decades": 2.4, "H's_rate_over_D's": 2.0}, "250 °C": {"prefactor_THz": 280.0, "log10_of_the_rate_per_second": {"r²SCAN": 8.5, "HSE06": 7.9, "DD-PBE0": 7.7, "HISS": 6.8, "HSE06, relaxed": 7.9}, "range_in_decades": 1.7, "H's_rate_over_D's": 1.7}, "400 °C": {"prefactor_THz": 160.0, "log10_of_the_rate_per_second": {"r²SCAN": 9.5, "HSE06": 9.0, "DD-PBE0": 8.9, "HISS": 8.2, "HSE06, relaxed": 9.0}, "range_in_decades": 1.3, "H's_rate_over_D's": 1.5}}, "notes": ["In HISS there is little or no barrier back, so the end wouldn't last.", "Its rates, and H's over D's (in r²SCAN), count the other saddle given too, while the barrier and the prefactor beside them are those of r²SCAN's highest alone. A height over it is from single points at both saddles, as the search left them, with spin tested only at a narrow gap. Relaxed HSE06 takes HSE06's."]}, {"hop": "the proton moves to another O", "saddles_on_the_way": 1, "H_moves_Å": [1.25], "film's_change": {"furthest_move": "O by 0.48 Å", "bonds_broken": "1 In–O"}, "saddle": {"its_unstable_mode_moves_most": "H", "hydrogen": [{"nearest_O_Å": 1.222, "next_O_Å": 1.25, "between_those_O_Å": 2.39, "nearest_O's_metals": "Zn at 1.91 Å (4 O), Zn at 2.10 Å (5 O), In at 2.16 Å (6 O)", "Bader_charge_e": 0.6}], "atoms_within_3.5_Å_of_the_moving_H_xyz": "H 0.00 0.00 0.00; O -0.35 -0.74 -0.91; O -0.27 0.84 0.88; In -2.14 0.04 0.01; O 0.82 -1.50 1.70; O 2.22 1.11 -0.48; Ga 0.75 0.27 2.49; Zn 0.43 -0.23 -2.58; In 0.87 2.58 0.24; O -2.17 -1.33 1.75; O -2.19 2.01 -0.93; Ga -0.73 -2.52 1.69; In 2.25 -2.16 0.32; Zn -0.47 -2.70 -1.66; O 1.95 1.70 2.00", "imaginary_wavenumber_cm⁻¹": 1111}, "end": {"hydrogen_is": "a hydroxyl", "hydrogen": [{"nearest_O_Å": 0.989, "next_O_Å": 1.86, "between_those_O_Å": 2.66, "nearest_O's_metals": "Ga at 2.09 Å (5 O), In at 2.22 Å (6 O), In at 2.27 Å (6 O)", "Bader_charge_e": 0.61}]}, "end_over_the_start_eV": {"r²SCAN": 0.34, "HSE06": 0.34, "DD-PBE0": 0.34, "HISS": 0.34, "HSE06, relaxed": 0.33}, "barrier_eV": {"r²SCAN": 0.61, "HSE06": 0.62, "DD-PBE0": 0.62, "HISS": 0.64, "HSE06, relaxed": 0.62}, "barrier's_range_across_methods": {"eV": 0.03, "percent_of_their_mean": 4}, "zero-point_change_eV": -0.1, "rates": {"100 °C": {"prefactor_THz": 110.0, "log10_of_the_rate_per_second": {"r²SCAN": 5.8, "HSE06": 5.7, "DD-PBE0": 5.6, "HISS": 5.4, "HSE06, relaxed": 5.7}, "range_in_decades": 0.4, "H's_rate_over_D's": 5.2}, "250 °C": {"prefactor_THz": 30.0, "log10_of_the_rate_per_second": {"r²SCAN": 7.6, "HSE06": 7.5, "DD-PBE0": 7.5, "HISS": 7.3, "HSE06, relaxed": 7.5}, "range_in_decades": 0.3, "H's_rate_over_D's": 3.1}, "400 °C": {"prefactor_THz": 16.0, "log10_of_the_rate_per_second": {"r²SCAN": 8.6, "HSE06": 8.6, "DD-PBE0": 8.5, "HISS": 8.4, "HSE06, relaxed": 8.6}, "range_in_decades": 0.2, "H's_rate_over_D's": 2.4}}}, {"hop": "the proton moves to another O", "saddles_on_the_way": 1, "at_the_highest": "H turns on its O", "H_moves_Å": [3.12], "film's_change": {"furthest_move": "Ga by 0.90 Å", "move_over_0.5_Å": "1 Ga and 3 O", "bonds_broken": "1 Ga–O", "bonds_made": "1 Ga–O and 1 Zn–O"}, "saddle": {"its_unstable_mode_moves_most": "H", "hydrogen": [{"nearest_O_Å": 0.965, "next_O_Å": 2.28, "between_those_O_Å": 3.14, "nearest_O's_metals": "Ga at 1.87 Å (4 O), In at 2.09 Å (4 O)", "Bader_charge_e": 0.6}], "atoms_within_3.5_Å_of_the_moving_H_xyz": "H 0.00 0.00 0.00; O 0.11 -0.94 -0.21; O -1.15 1.93 -0.33; O 0.93 0.63 2.03; Ga 0.02 2.04 1.22; Ga -1.55 -1.80 -0.25; In 1.45 -1.27 -1.78; O -2.82 -0.48 -0.11; O -0.95 -0.10 -2.79; O 1.40 2.84 0.17; In -2.51 0.88 -1.85; O 1.44 1.96 -2.30; O -1.49 1.78 2.42; O 3.46 0.16 0.29", "imaginary_wavenumber_cm⁻¹": 468}, "end": {"hydrogen_is": "a hydroxyl", "hydrogen": [{"nearest_O_Å": 1.008, "next_O_Å": 1.6, "between_those_O_Å": 2.57, "nearest_O's_metals": "Ga at 1.86 Å (4 O), In at 2.09 Å (5 O)", "Bader_charge_e": 0.65}]}, "end_over_the_start_eV": {"r²SCAN": 0.2, "HSE06": 0.25, "DD-PBE0": 0.26, "HISS": 0.31, "HSE06, relaxed": 0.24}, "barrier_eV": {"r²SCAN": 0.73, "HSE06": 0.76, "DD-PBE0": 0.76, "HISS": 0.77, "HSE06, relaxed": 0.75}, "barrier's_range_across_methods": {"eV": 0.04, "percent_of_their_mean": 6}, "zero-point_change_eV": -0.01, "rates": {"100 °C": {"prefactor_THz": 15.0, "log10_of_the_rate_per_second": {"r²SCAN": 3.3, "HSE06": 3.0, "DD-PBE0": 3.0, "HISS": 2.7, "HSE06, relaxed": 3.1}, "range_in_decades": 0.6, "H's_rate_over_D's": 1.4}, "250 °C": {"prefactor_THz": 15.0, "log10_of_the_rate_per_second": {"r²SCAN": 6.2, "HSE06": 5.9, "DD-PBE0": 5.9, "HISS": 5.7, "HSE06, relaxed": 6.0}, "range_in_decades": 0.4, "H's_rate_over_D's": 1.3}, "400 °C": {"prefactor_THz": 16.0, "log10_of_the_rate_per_second": {"r²SCAN": 7.7, "HSE06": 7.5, "DD-PBE0": 7.5, "HISS": 7.4, "HSE06, relaxed": 7.6}, "range_in_decades": 0.3, "H's_rate_over_D's": 1.3}}}]}, {"charge": "−1", "start": {"hydrogen_is": "H on metal", "hydrogen": [{"nearest_O_Å": 2.609, "its_metals": "Zn at 1.59 Å (4 O), In at 2.15 Å (4 O)", "Bader_charge_e": -0.42}]}, "search": "100 relaxations at neighbouring places, 25 NEBs and 32 saddles", "ionising": "It can give electrons to the conduction band, as it becomes a hydroxyl. In r²SCAN the lowest such way found has its top 1.56 eV over the start. That is only an upper bound, and has no rate, since the band lies well over its true edge at this k-point.", "hops": "None with a converged saddle and its electrons trapped all the way was found within about 2.5 eV, which doesn't show that there is none."}], "note_on_the_runs": "A run of rough relaxations has up to four, with the time of all and the steps of the longest.", "run_times": ["rough r²SCAN relaxations of a search, in our DFT code, 33 runs (169 atoms): 108 to 594 s each on 8 vCPUs (AMD EPYC).", "rough r²SCAN bands, with their saddles and descents, in our DFT code, 56 runs (169 atoms): 83 to 2,213 s each on 8 vCPUs (AMD EPYC).", "r²SCAN saddle search and single point, in our DFT code, 4 runs (169 atoms): 242 to 520 s each on 8 vCPUs (AMD EPYC).", "single points in HSE06, DD-PBE0, HISS, with the search for lower states, in our DFT code, 6 runs (169 atoms): 38 to 55 s each on one H200.", "HSE06 saddle search and single point, in our DFT code, 3 runs (169 atoms): 26 to 43 s each on one H200.", "r²SCAN relaxation and single point, in our DFT code, 3 runs (169 atoms): 206 to 215 s each on 8 vCPUs (AMD EPYC).", "HSE06 relaxation and single point, in our DFT code, 3 runs (169 atoms): 21 to 27 s each on one H200.", "the whole cell's rough r²SCAN force constants, by finite differences, in our DFT code, 4 runs (169 atoms): 157 to 188 s each on one H200.", "the whole cell's rough r²SCAN force constants, by finite differences, in our DFT code (169 atoms): 189 s on one H100.", "single points in r²SCAN, HSE06, DD-PBE0, HISS, with the search for lower states, in our DFT code, 2 runs (169 atoms): 40 s each on one H100."]}